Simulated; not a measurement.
{"formula": "ScPd2Ga2Sn", "space_group": "P-3m1", "property": "electric field gradients and quadrupole couplings", "method": {"name": "r²SCAN", "program": "our DFT code", "known_error": "In our tests on 74 crystals, 83 quadrupole couplings of various elements lay typically 10% from the measured ones, and within 25% four times in five, though small ones can be far off."}, "notes": ["The gradients are for atoms at rest. Vzz is the tensor's principal value of largest size. A coupling is the size of eQVzz/h, for the isotope's tabulated quadrupole moment Q (Stone, IAEA, INDC(NDS)-0833, 2021).", "Spin–orbit coupling is left out, which can move the gradients at and beside Sn. In our tests it moved some heavy elements' by next to nothing, and Bi's in Bi₂Se₃ by over half.", "The gradient at Pd is what is left of large parts that cancel. In our repeats of gradients over 0.3 × 10²¹ V/m² that passed our other checks, our DFT code's and VASP's sizes differed by over a quarter at 3 of 36 sites of Pd and 12 of 55 of Pt.", "The remaining notes are on the crystal's structure and ground state.", "r²SCAN puts grey tin, the reference for Sn, about 0.1 eV per atom too far below white tin, the metal (against the real difference in Mehl et al., arXiv:2010.07168). So a metal's formation energy can be about 0.1 eV too high for each Sn atom, as our fit to measured intermetallics also finds, with a wide scatter. That changes its energy above the hull only where elemental Sn is a competing phase."], "caution": "Some of these results are doubtful; see the notes after them.", "values": {"sites": {"Sc": {"Vzz_1e21_V_per_m2": 0.19, "asymmetry": 0.0, "isotope": "45Sc", "quadrupole_coupling_size_MHz": 0.992, "highest_NQR_line_MHz": 0.213}, "Pd": {"Vzz_1e21_V_per_m2": 5.52, "asymmetry": 0.0, "isotope": "105Pd", "quadrupole_coupling_size_MHz": 88.1, "highest_NQR_line_MHz": 26.4}, "Ga": {"Vzz_1e21_V_per_m2": 9.63, "asymmetry": 0.0, "Vzz_axis": "along c (towards a neighbouring Pd)", "isotope": "69Ga", "quadrupole_coupling_size_MHz": 39.8, "highest_NQR_line_MHz": 19.9}, "Sn": {"Vzz_1e21_V_per_m2": -11.2, "asymmetry": 0.0}}}, "structure": {"cell": {"a": 4.452, "c": 6.113}, "sites": [["Sc", "1a", 0, 0, 0], ["Pd", "2d", "1/3", "2/3", 0.2494], ["Ga", "2d", "1/3", "2/3", 0.7986], ["Sn", "1b", 0, 0, 0.5]], "relaxed_in": "r²SCAN", "starting_structure": "a calculated one from the Alexandria database"}, "ground_state": {"method": "r²SCAN", "program": "our DFT code", "energy_above_hull_meV_per_atom": 117, "magnetic_order": "none"}, "notes_on_the_results": {"notes": ["By Löwdin's projections, Ga's p orbital along the axis of Vzz holds 0.62 electrons, and the two across it 0.82 each on average. These counts move charge from anions to cations, so they compare only between sites with like neighbours, and to about 0.03 electron. In our tests an imbalance of under 0.2 electron followed the gradient poorly.", "At Sc, Pd and Sn, a coarser mesh of k-points may change the gradient by up to a quarter, or by 0.04 × 10²¹ V/m² where it is small."]}, "run_times": {"this_property": ["Our DFT code, r²SCAN single point with electric field gradients (6 atoms, 3,888 k-points): 15 s on 16 vCPUs (Intel Xeon).", "Our DFT code, r²SCAN single point with electric field gradients (6 atoms, 2,156 k-points): 35 s on 4 vCPUs (Intel Xeon).", "Our DFT code, r²SCAN single point (6 atoms, 972 k-points): 30 s on 4 vCPUs (Intel Xeon).", "Together these used 8.3 vCPU-minutes."]}}